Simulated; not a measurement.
{"formula": "CsRbCuBr4", "space_group": "P2_1/m", "property": "magnetic ground state among collinear orders", "method": {"name": "r²SCAN+rVV10", "program": "dft", "known_error": "On insulators without a U in our tests, it told rightly whether a magnet has a net moment or is an antiferromagnet in 124 of 135, missed measured ordered moments by 0.4 μB on average, and gave an order to 9 of 22 that really have none. Its competing phases and elements may have used any of our builds. Put on one zero, their energies agreed within 0.13 meV per atom in nine of ten, but about one magnetic run in fifty ended in another state."}, "notes": ["The moments are spins alone, and a site's is that within a sphere whose radius is about 0.4 of its atom's shortest bond.", "A label such as Br1 counts that element's sites, in the structure's order.", "Without a U, the gap in r²SCAN+rVV10 of a compound with moments on an open d shell can be several times too narrow."], "caution": "Some of these results are doubtful; see the notes after them.", "structure": {"cell": {"a": 6.532, "b": 7.676, "c": 9.821, "beta": 102.19}, "sites": [["Cs", "2e", 0.231, 0.25, 0.4125], ["Rb", "2e", 0.6683, 0.25, 0.9528], ["Cu", "2e", 0.1197, 0.25, 0.7895], ["Br", "2e", 0.1951, 0.25, 0.0385], ["Br", "2e", 0.7933, 0.25, 0.6288], ["Br", "4f", 0.271, 0.5171, 0.7392]], "relaxed_in": "r²SCAN+rVV10", "starting_structure": "a calculated one from the Alexandria database"}, "values": {"magnetic_order": "antiferromagnetic", "kind_of_order_is_decided_in_this_method": false, "net_moment_μB_per_formula_unit": 0.0, "site_moments_μB": {"Cu": [0.51, -0.51], "Br1": [0.07, -0.07], "Br2": [0.08, -0.08], "Br3": [0.07, -0.07]}, "list_of_orders": [{"order": "the ground state's order (spins opposed in all of the Cu–Cu pairs at 6.08 Å, all at 6.53 Å and none at 6.76 Å)", "energy_meV_per_magnetic_atom": -0.7}, {"order": "spins opposed in half of the Cu–Cu pairs at 6.08 Å, none at 6.53 Å and half at 6.76 Å", "energy_meV_per_magnetic_atom": -0.6}, {"order": "spins opposed in half of the Cu–Cu pairs at 6.08 Å, all at 6.53 Å and half at 6.76 Å", "energy_meV_per_magnetic_atom": -0.6}, {"order": "spins opposed in all of the Cu–Cu pairs at 6.08 Å, all at 6.53 Å and all at 6.76 Å", "energy_meV_per_magnetic_atom": -0.6}, {"order": "parallel spins", "energy_meV_per_magnetic_atom": 0}]}, "ground_state": {"method": "r²SCAN+rVV10", "program": "dft", "energy_above_hull_meV_per_atom": 21}, "notes_on_the_results": {"notes": ["By their coarse meshes of k-points, the list's energies can be several meV off.", "The lowest orders that were compared lie within 1 meV per magnetic atom of each other, so in this method the crystal would order only below about 10 K, if at all, unless other pairs of spins couple more strongly.", "The magnetic order is undecided, since the lowest states are too close to rank with confidence. One of them has a net moment of 1.0 μB per formula unit, and the values are for another. Spins are opposed in all of the Cu–Cu pairs at 6.08 Å and in all at 6.53 Å. The spins form (1 0 −1) layers 2.0 to 3.9 Å apart, two up and two down. With its spins parallel, the net moment is 1.00 μB per formula unit, which counts the spin outside the spheres too.", "This is the lowest state found from 11 collinear starts. The list's distances and energies, per Cu, are from rougher runs with fewer k-points, on the structure relaxed from parallel spins. With the full k-points, and relaxed only where that promised a gain, this state lies 0.7 meV per Cu below parallel spins. Relaxing this order promised next to no gain, so its structure is the one to which the parallel start relaxed. The gap depends on the order: in r²SCAN+rVV10 and on the same k-points, another state, with a net moment of 1.0 μB per formula unit, has a gap that is 0.11 eV narrower. The list leaves out further states, from −0.3 up."]}}